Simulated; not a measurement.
{"formula": "Mn2IrTe6", "space_group": "P-31m", "property": "magnetic moments under pressure", "method": {"name": "r²SCAN+rVV10, from cells of slightly less and more volume with the shape and atoms relaxed, at 0 K", "program": "dft", "known_error": "In our tests of r²SCAN on three strongly magnetic metals, the net moment's fall with pressure was within 12% of the measured one in two of them, but three times too small in YFe₂, and in 29 crystals whose d ln m/d ln V was 1 or more, another meta-GGA found no magnetic order in half, and typically differed by a factor of two in the rest."}, "notes": ["Its molecules, chains or layers are only weakly bound to one another, so the modulus, and any slope per GPa, is rough.", "The values leave out spin–orbit coupling.", "The remaining notes are on the crystal's structure and ground state.", "r²SCAN+rVV10 can give a metal moments that are too large, or that the real one lacks, and can choose the wrong order."], "structure": {"cell": {"a": 6.862, "c": 5.694}, "sites": [["Mn", "2c", "1/3", "2/3", 0], ["Ir", "1a", 0, 0, 0], ["Te", "6k", 0.3282, 0, 0.2504]], "relaxed_in": "r²SCAN+rVV10", "starting_structure": "a calculated one from the Alexandria database"}, "values": {"log_moment_slope_with_log_volume": 0.63, "hydrostatic_bulk_modulus_GPa": 38.6}, "ground_state": {"method": "r²SCAN+rVV10", "program": "dft", "energy_above_hull_meV_per_atom": 34, "magnetic_order": "antiferromagnetic"}, "notes_on_the_results": {"notes": ["With 2% less and more volume (steps of 0.02 in ln V), and the shape and atoms relaxed, in the same magnetic order, the pressure changes by +0.83 and −0.71 GPa, which is a bulk modulus of 38.6 GPa. Each 1% of volume changes a by 0.17% and c by 0.65%.", "The integral of the spin density's size, which is 1.01 μB per atom, changes by −1.26% when squeezed and by +1.26% when stretched, so d ln m/d ln V is 0.63."]}, "run_times": {"this_property": ["r²SCAN+rVV10 relaxation in a fixed cell, 5 runs (18 atoms, 245 k-points, spin-polarised): from 30 s (1 step) to 66 s (4 steps) on 16 vCPUs, summing to 3.8 min."]}}